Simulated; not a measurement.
{"formula": "Rb2KPaO4", "space_group": "P2/m", "property": "effective masses", "method": {"name": "r²SCAN without spin–orbit coupling or phonons, as the bare bands' conductivity masses, averaged over each edge's carriers at 300 K", "program": "The DFT code and BoltzTraP2 26.3.1"}, "notes": ["A carrier's mass is the harmonic mean over directions.", "The distance to the next band is the least at one k-point, among the states within 0.1 eV of the edge.", "In reality an actinide's 5f bands are much changed by spin–orbit coupling and by correlation, which are left out, so the figures for any edge that is made of them are only a rough guide.", "Coordinates of k are in the reciprocal axes of the conventional cell.", "The remaining notes are on the crystal's structure and ground state.", "Few compounds of Pa have been made, so a missing competing phase is likelier than usual.", "Where empty 5f levels set the gap, that in r²SCAN can be far narrower than a hybrid functional's, and we haven't tested it against measurement.", "With spin–orbit coupling a gap in r²SCAN is usually too narrow, so it needn't be nearer the real one than the gap without."], "caution": "Some of these results are doubtful; see the notes after them.", "values": {"electron_mass_mₑ": 4.1, "electron_masses_by_direction_mₑ": {"along b": 2.2, "at 9° from [101]": 6.0, "at 12° from [10−1]": 10}, "electron_density_of_states_mass_mₑ": 4.6, "effective_density_of_conduction_states_at_300_K_per_cm3": 2.4e+20, "conduction_bottom_at": "Γ", "distance_to_the_next_conduction_band_eV": 0.04, "hole_mass_mₑ": 2.9, "hole_masses_by_direction_mₑ": {"at 12° from [10−1]": 1.4, "along b": 5.5, "at 14° from [101]": 7.8}, "hole_density_of_states_mass_mₑ": 3.6, "effective_density_of_valence_states_at_300_K_per_cm3": 1.7e+20, "valence_top_at": "Γ", "distance_to_the_next_valence_band_eV": 0.61}, "structure": {"cell": {"a": 6.612, "b": 3.653, "c": 6.871, "beta": 110.66}, "sites": [["Rb", "1a", 0, 0, 0], ["Rb", "1e", 0.5, 0.5, 0], ["K", "1f", 0, 0.5, 0.5], ["Pa", "1g", 0.5, 0, 0.5], ["O", "2m", 0.3101, 0, 0.6774], ["O", "2n", 0.3074, 0.5, 0.3131]], "relaxed_in": "r²SCAN", "starting_structure": "a calculated one from the Alexandria database"}, "ground_state": {"method": "r²SCAN", "program": "dft", "energy_above_hull_meV_per_atom": 23, "magnetic_order": "none"}, "notes_on_the_results": {"notes": ["With spin–orbit coupling the conduction bottom is at the zone-boundary point k = (0, 0, 0.5), so the electrons' masses may differ from these."], "on_the_method": {"known_error": "We have no test on bands as narrow as its electrons', whose masses depend strongly on the functional, and whose real carriers often hop as small polarons."}}, "run_times": {"this_property": ["r²SCAN single point with band energies (8 atoms, 60 k-points, bands at 104 k-points): 14 s on 4 vCPUs (Intel Xeon).", "r²SCAN single point with band energies, 4 runs (8 atoms, 60 k-points): from 6 s (bands at 291 k-points) to 8 s (bands at 320 k-points) on 16 vCPUs, summing to 27 s.", "BoltzTraP2, band interpolation and Boltzmann transport (8 atoms, 4 bands, 579 irreducible k-points): 9 s on 4 vCPUs (AMD EPYC).", "Together these used 8.7 vCPU-minutes."]}}